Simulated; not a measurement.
{"material": "Hf0.5Zr0.5O2 with Si on 3.12% of the cation sites and uncompensated vacancies on 3.12% of the O sites, stress-free", "wanted": "its permittivity, stiffness and piezoelectric constants", "series": ["Hf0.5Zr0.5O2 with 1 Si on cation sites and n uncompensated anion vacancies, in a cell of 32 formula units, stress-free: the number n changes", "Fluorite oxides with 1 Si on cation sites and 2 uncompensated anion vacancies, in a cell of 32 formula units, stress-free: the host changes", "Hf0.5Zr0.5O2 with n Si on cation sites and 2 uncompensated anion vacancies, in a cell of 32 formula units, stress-free: the number n changes"], "method": "Plane-wave PAW DFT in our DFT code, at 0 K, in a neutral periodic cell of 32 formula units, Zr16Hf15SiO62, with a smooth cutoff centred at 570 eV (510 in HSE06). Structures were searched with the learned potential PET-MAD, and relaxed on the forces of r²SCAN+rVV10. The cations are in one fixed quasi-random arrangement. Vacancies and guest anions are on the lowest sites that a search of each stress-free phase found. The search for the tetragonal phase leans against forms in which Hf and Zr lose their eighth bond, so such a form can lie lower. The cell's edges are relaxed and its angles held, but for the monoclinic one. Values in r²SCAN, PBEsol, LDA and HSE06 are each relaxed again in that functional, on its own lattice. Gaps are between the last filled and the first empty level on four k-points that include Γ, after a search for lower electronic states. Optical permittivities and Born charges are by perturbation theory, on k-points that our DFT code refines. The ions' harmonic response, the stiffness and the Berry phases are by finite differences on the k-point (¼, ¼, ¼), and in HSE06 on those four points.", "definitions": "Permittivities are relative and at fixed strain, stiffnesses are at fixed field, and piezoelectric constants are the proper ones. All are those of one domain, with no part from moving walls, hopping defects or a change of phase. Axes 1, 2 and 3 are x, y and z, which lie along or near each cell's a, b and c. In the polar phase a is the long axis, and c points along the polarisation as counted from the fluorite structure. The tetragonal phase has a cell like the fluorite's, and its fourfold axis is that of its largest shift, which is usually a. d33f is along c, with the plane across it clamped. A mean is a third of the trace. The effective polar frequency is that at which one vibration with all the Born charges' strength would give the ions' part of the permittivity. The shifts are means along axis 3, for a field or a strain along it, and linearity is tested only there. Coordinations are Hoppe's effective ones.", "known_errors": ["Mean errors of r²SCAN+rVV10 against measurements at room temperature, with marks that were set beforehand: monoclinic and polar fluorites' static permittivity, 17% on 4 values (mark 25%); bulk yttria-stabilised zirconia's static permittivity, 21% on 4 values (mark 20%) and 44% on 1 change with doping, which misses; doped tetragonal and cubic films' static permittivity, 41% on 6 values (mark 25%), which misses; yttria-stabilised zirconia's optical permittivity, 9% on 1 value (mark 10%).", "For HfO2 and its alloys alone, the sizes were off by these amounts: static permittivity −31 to +145% (8 values).", "For ZrO2 and its alloys alone, the sizes were off by these amounts: static permittivity −11 to +27% (6 values); optical permittivity +9% (1 value).", "Laboratories differ by up to about half on these permittivities. Stiffnesses, piezoelectric constants, strained films and uncompensated vacancies weren't checked against measurements.", "Against denser k-meshes, in one or two doped cells, the semilocal permittivities, stiffnesses and e33 moved by 0.2% at most, and the shears' e by under 2%, but the one k-point splits tetragonal HfO2's two equal principal values by up to 6%.", "In 16 polar cells VASP, along our DFT code's patterns of shifts, differed on average by 2.9% in the ions' part of ε33, 3.7% in e33 and 0.6% in C33.", "In 3 doped hafnias, the standard deviation between two or three quasi-random arrangements was 0 to 2% in the monoclinic phase's mean static permittivity, 1 to 5% in the polar one's, 18 to 39% in the tetragonal one's and 7 to 43% in e33.", "In 5 doped zirconias, the standard deviation between two or three quasi-random arrangements was 0 to 1% in the monoclinic phase's mean static permittivity, 1 to 10% in the polar one's, 2 to 7% in the tetragonal one's and 3 to 32% in e33."], "doubts": ["Some of these results are doubtful; see the notes after them."], "phases": {"polar orthorhombic (Pca2₁)": {"mean_static_permittivity": {"r²SCAN+rVV10": 23.5, "r²SCAN": 24.2, "PBEsol": 25.1, "LDA": 24.1, "HSE06": 23.3}, "static_permittivity_11_22_33": {"r²SCAN+rVV10": [20.6, 24.5, 25.5], "r²SCAN": [21.1, 25.2, 26.4], "PBEsol": [22.0, 26.8, 26.4], "LDA": [21.1, 26.4, 24.8], "HSE06": [20.3, 24.0, 25.6]}, "mean_optical_permittivity": {"r²SCAN+rVV10": 5.26, "r²SCAN": 5.24, "PBEsol": 5.79, "LDA": 5.82, "HSE06": 4.85}, "e33_C_per_m2": {"r²SCAN+rVV10": -1.27, "r²SCAN": -1.14, "PBEsol": -1.21, "LDA": -1.39, "HSE06": -1.13}, "e31_C_per_m2": {"r²SCAN+rVV10": -1.53, "r²SCAN": -1.8, "PBEsol": -1.47, "LDA": -1.17, "HSE06": -1.88}, "e32_C_per_m2": {"r²SCAN+rVV10": -1.73, "r²SCAN": -1.76, "PBEsol": -1.65, "LDA": -1.57, "HSE06": -1.74}, "e15_C_per_m2": {"r²SCAN+rVV10": -0.2, "r²SCAN": -0.26, "PBEsol": -0.18, "LDA": -0.09, "HSE06": -0.29}, "e24_C_per_m2": {"r²SCAN+rVV10": 0.59, "r²SCAN": 0.58, "PBEsol": 0.64, "LDA": 0.67, "HSE06": 0.5}, "d33_pm_per_V": {"r²SCAN+rVV10": -1.7, "r²SCAN": -1.0, "PBEsol": -1.6, "LDA": -2.5, "HSE06": -1.0}, "d31_pm_per_V": {"r²SCAN+rVV10": -2.6, "r²SCAN": -3.8, "PBEsol": -2.6, "LDA": -1.3, "HSE06": -4.2}, "d32_pm_per_V": {"r²SCAN+rVV10": -3.3, "r²SCAN": -3.3, "PBEsol": -3.4, "LDA": -3.1, "HSE06": -3.1}, "d15_pm_per_V": {"r²SCAN+rVV10": -2.2, "r²SCAN": -3.1, "PBEsol": -2.0, "LDA": -0.8, "HSE06": -3.4}, "d24_pm_per_V": {"r²SCAN+rVV10": 7.0, "r²SCAN": 7.0, "PBEsol": 8.0, "LDA": 7.9, "HSE06": 5.9}, "d33f_pm_per_V": {"r²SCAN+rVV10": -3.46, "r²SCAN": -3.08, "PBEsol": -3.43, "LDA": -3.89, "HSE06": -2.98}, "C11_C22_C33_GPa": {"r²SCAN+rVV10": [359, 360, 367], "r²SCAN": [342, 360, 371], "PBEsol": [342, 342, 352], "LDA": [367, 355, 359], "HSE06": [338, 369, 380]}, "C23_C13_C12_GPa": {"r²SCAN+rVV10": [118, 105, 128], "r²SCAN": [118, 99, 121], "PBEsol": [114, 102, 123], "LDA": [117, 111, 134], "HSE06": [119, 95, 118]}, "C44_C55_C66_GPa": {"r²SCAN+rVV10": [86, 90, 116], "r²SCAN": [83, 84, 112], "PBEsol": [80, 85, 108], "LDA": [85, 93, 113], "HSE06": [86, 83, 113]}, "Hill_bulk_and_shear_moduli_GPa": {"r²SCAN+rVV10": [199, 106], "r²SCAN": [194, 103], "PBEsol": [190, 100], "LDA": [200, 105], "HSE06": [194, 105]}, "gap_eV": {"r²SCAN+rVV10": 1.6, "r²SCAN": 1.55, "PBEsol": 1.33, "LDA": 1.33, "HSE06": 2.11}, "lattice_constants_A": {"r²SCAN+rVV10": [5.252, 5.02, 5.067], "r²SCAN": [5.268, 5.033, 5.082], "PBEsol": [5.241, 5.013, 5.059], "LDA": [5.195, 4.975, 5.016], "HSE06": [5.259, 5.028, 5.076]}, "what_explains_them_in_r²SCAN+rVV10": {"volume_per_cation_site_A3": 33.39, "density_g_per_cm3": 8.014, "by_element": {"Si": {"coordination": 2.0, "bond_A": 1.793, "bader_charge_e": 0.84, "mean_born_charge_e": 1.42, "shift_against_O_pm_per_MV_per_cm": -0.27, "shift_against_O_pm_per_percent_of_strain": 0.01}, "Hf": {"coordination": 6.6, "bond_A": 2.129, "bader_charge_e": 2.71, "mean_born_charge_e": 5.28, "shift_against_O_pm_per_MV_per_cm": 0.79, "shift_against_O_pm_per_percent_of_strain": -0.99}, "Zr": {"coordination": 6.6, "bond_A": 2.142, "bader_charge_e": 2.67, "mean_born_charge_e": 5.34, "shift_against_O_pm_per_MV_per_cm": 0.82, "shift_against_O_pm_per_percent_of_strain": -1.02}, "O": {"coordination": 3.3, "bond_A": 2.127, "bader_charge_e": -1.36, "mean_born_charge_e": -2.68}}, "largest_shear_stress_that_the_held_shape_leaves_GPa": 0.4, "anions'_mean_polar_shift_A": 0.26, "vacancies'_and_guest_anions'_sites": [{"what": "anion vacancy", "bonded_sites": ["Hf", "Si", "Zr"], "nearest_dopant_A": 2.2, "nearest_vacancy_A": 3.0}, {"what": "anion vacancy", "bonded_sites": ["Hf", "Si", "Zr"], "nearest_dopant_A": 2.0, "nearest_vacancy_A": 3.0}], "effective_polar_frequency_per_cm": 309, "ions'_part_of_the_permittivity_33": {"linear": 20.1, "between fields of ±1 MV/cm": 20.1}, "with_the_ions_clamped": {"e33_C_per_m2": 0.63, "C33_GPa": 423}, "ions'_part_of_e33_C_per_m2": {"linear": -1.9, "between strains of ±0.5%": -1.9}}}, "tetragonal (P4₂/nmc)": {"mean_static_permittivity": {"r²SCAN+rVV10": 45.7, "r²SCAN": 34.7, "PBEsol": 47.5, "LDA": 38.1, "HSE06": 33.2}, "static_permittivity's_principal_values": {"r²SCAN+rVV10": [20.9, 54.6, 61.7], "r²SCAN": [19.5, 39.4, 45.1], "PBEsol": [22.8, 56.9, 62.8], "LDA": [23.6, 44.6, 46.2], "HSE06": [19.3, 37.2, 43.1]}, "mean_optical_permittivity": {"r²SCAN+rVV10": 5.32, "r²SCAN": 5.27, "PBEsol": 5.89, "LDA": 5.97, "HSE06": 4.9}, "Hill_bulk_and_shear_moduli_GPa": {"r²SCAN+rVV10": [190, 58]}, "gap_eV": {"r²SCAN+rVV10": 1.08, "r²SCAN": 1.02, "PBEsol": 0.82, "LDA": 0.72, "HSE06": 1.59}, "lattice_constants_A": {"r²SCAN+rVV10": [5.169, 5.056, 5.049], "r²SCAN": [5.219, 5.067, 5.075], "PBEsol": [5.151, 5.05, 5.043], "LDA": [5.082, 5.013, 5.006], "HSE06": [5.204, 5.059, 5.067]}, "share_of_Hf_and_Zr_with_eight_bonds_of_those_that_vacancies_allow": {"r²SCAN+rVV10": 1.0, "r²SCAN": 0.52, "PBEsol": 1.0, "LDA": 1.0, "HSE06": 0.52}, "what_explains_them_in_r²SCAN+rVV10": {"volume_per_cation_site_A3": 32.99, "density_g_per_cm3": 8.113, "by_element": {"Si": {"coordination": 4.0, "bond_A": 1.673, "bader_charge_e": 3.3, "mean_born_charge_e": 3.73, "shift_against_O_pm_per_MV_per_cm": 0.65}, "Hf": {"coordination": 6.5, "bond_A": 2.131, "bader_charge_e": 2.73, "mean_born_charge_e": 5.39, "shift_against_O_pm_per_MV_per_cm": 2.18}, "Zr": {"coordination": 6.4, "bond_A": 2.153, "bader_charge_e": 2.55, "mean_born_charge_e": 5.14, "shift_against_O_pm_per_MV_per_cm": 1.87}, "O": {"coordination": 3.2, "bond_A": 2.111, "bader_charge_e": -1.37, "mean_born_charge_e": -2.69}}, "largest_shear_stress_that_the_held_shape_leaves_GPa": 0.3, "anions'_mean_tetragonal_shift_along_a_b_c_A": [0.27, 0.08, 0.06], "vacancies'_and_guest_anions'_sites": [{"what": "anion vacancy", "bonded_sites": ["Zr", "Zr", "Zr", "Zr"], "nearest_dopant_A": 4.1, "nearest_vacancy_A": 2.6}, {"what": "anion vacancy", "bonded_sites": ["Hf", "Zr", "Zr", "Zr"], "nearest_dopant_A": 5.4, "nearest_vacancy_A": 2.6}], "effective_polar_frequency_per_cm": 209, "ions'_part_of_the_permittivity_33": {"linear": 49.5, "between fields of ±1 MV/cm": 49.6}}}, "monoclinic (P2₁/c)": {"mean_static_permittivity": {"r²SCAN+rVV10": 19.5, "r²SCAN": 19.7, "PBEsol": 20.5, "LDA": 19.7, "HSE06": 18.8}, "static_permittivity's_principal_values": {"r²SCAN+rVV10": [14.9, 20.5, 23.2], "r²SCAN": [15.3, 20.6, 23.3], "PBEsol": [15.7, 21.6, 24.2], "LDA": [14.9, 20.8, 23.2], "HSE06": [15.0, 19.4, 21.9]}, "mean_optical_permittivity": {"r²SCAN+rVV10": 5.18, "r²SCAN": 5.13, "PBEsol": 5.68, "LDA": 5.74, "HSE06": 4.74}, "Hill_bulk_and_shear_moduli_GPa": {"r²SCAN+rVV10": [161, 87]}, "gap_eV": {"r²SCAN+rVV10": 0.98, "r²SCAN": 1.0, "PBEsol": 0.73, "LDA": 0.68, "HSE06": 1.54}, "lattice_constants_A": {"r²SCAN+rVV10": [5.267, 5.115, 5.202], "r²SCAN": [5.311, 5.143, 5.194], "PBEsol": [5.273, 5.116, 5.19], "LDA": [5.213, 5.068, 5.16], "HSE06": [5.311, 5.147, 5.175]}, "what_explains_them_in_r²SCAN+rVV10": {"angles_deg": [90.0, 90.0, 99.7], "volume_per_cation_site_A3": 34.54, "density_g_per_cm3": 7.748, "by_element": {"Si": {"coordination": 3.0, "bond_A": 1.712, "bader_charge_e": 1.95, "mean_born_charge_e": 3.22, "shift_against_O_pm_per_MV_per_cm": 0.9}, "Hf": {"coordination": 6.7, "bond_A": 2.125, "bader_charge_e": 2.71, "mean_born_charge_e": 5.32, "shift_against_O_pm_per_MV_per_cm": 0.56}, "Zr": {"coordination": 6.4, "bond_A": 2.135, "bader_charge_e": 2.6, "mean_born_charge_e": 5.1, "shift_against_O_pm_per_MV_per_cm": 0.51}, "O": {"coordination": 3.3, "bond_A": 2.115, "bader_charge_e": -1.36, "mean_born_charge_e": -2.65}}, "largest_shear_stress_that_the_held_shape_leaves_GPa": 0.6, "vacancies'_and_guest_anions'_sites": [{"what": "anion vacancy", "bonded_sites": ["Si", "Zr", "Zr", "Zr"], "nearest_dopant_A": 2.2, "nearest_vacancy_A": 2.6}, {"what": "anion vacancy", "bonded_sites": ["Hf", "Si", "Zr", "Zr"], "nearest_dopant_A": 2.1, "nearest_vacancy_A": 2.6}], "effective_polar_frequency_per_cm": 347, "ions'_part_of_the_permittivity_33": {"linear": 16.5, "between fields of ±1 MV/cm": 16.6}}}}, "changes": {"from": "Hf0.5Zr0.5O2 with Si on 3.12% of the cation sites, stress-free", "the polar phase's mean static permittivity": {"r²SCAN+rVV10": 0.5, "r²SCAN": 0.3, "PBEsol": 0.8, "LDA": 1.3, "HSE06": 0.3, "methods_agree_on_the_sign": "yes"}, "the polar phase's e33, in C/m²": {"r²SCAN+rVV10": 0.04, "r²SCAN": 0.0, "PBEsol": 0.02, "LDA": 0.06, "HSE06": -0.02, "methods_agree_on_the_sign": "no"}, "the polar phase's d33 with its plane clamped, in pm/V": {"r²SCAN+rVV10": 0.02, "r²SCAN": -0.07, "PBEsol": -0.03, "LDA": -0.01, "HSE06": -0.12, "methods_agree_on_the_sign": "too close to tell"}, "the tetragonal phase's mean static permittivity": {"r²SCAN+rVV10": -5.5, "r²SCAN": 0.2, "PBEsol": -4.6, "LDA": 0.7, "HSE06": 2.9, "methods_agree_on_the_sign": "no", "note": "In at least one method the other case's tetragonal cell is far from its pure phase."}, "the monoclinic phase's mean static permittivity": {"r²SCAN+rVV10": 1.3, "r²SCAN": 1.2, "PBEsol": 1.3, "LDA": 0.8, "HSE06": 1.0, "methods_agree_on_the_sign": "yes"}}, "r²SCAN+rVV10_structure_of_the_polar_phase": {"cell_A": [[10.504, 0.0, 0.0], [0.0, 10.039, 0.0], [0.0, 0.0, 10.134]], "fractional_positions": {"Si": "0.9541 0.0436 0.9515", "Hf": "0.9839 0.9861 0.5061; 0.0183 0.7593 0.2494; 0.9858 0.4931 0.5020; 0.0165 0.2567 0.7511; 0.7335 0.7560 0.5031; 0.7338 0.2568 0.5002; 0.5177 0.7567 0.7518; 0.5170 0.7566 0.2512; 0.4858 0.4919 0.0025; 0.4839 0.4893 0.4991; 0.5179 0.2590 0.7490; 0.2641 0.9849 0.2519; 0.2347 0.7607 0.0033; 0.2329 0.7561 0.5022; 0.2430 0.2554 0.9901", "Zr": "0.0213 0.7644 0.7597; 0.9855 0.4864 0.0023; 0.0122 0.2568 0.2617; 0.7613 0.9920 0.7478; 0.7719 0.9822 0.2504; 0.7397 0.7600 0.0044; 0.7679 0.4919 0.7508; 0.7668 0.4915 0.2518; 0.7329 0.2605 0.0008; 0.4854 0.9880 0.0020; 0.4833 0.9878 0.4999; 0.5166 0.2552 0.2511; 0.2668 0.9862 0.7545; 0.2667 0.4923 0.7493; 0.2645 0.4882 0.2479; 0.2342 0.2543 0.5012", "O": "0.8793 0.8914 0.8908; 0.8811 0.8519 0.6346; 0.8691 0.8527 0.3851; 0.8705 0.8321 0.1394; 0.9331 0.5959 0.8278; 0.8180 0.5873 0.5686; 0.9356 0.5862 0.3202; 0.8142 0.5789 0.0657; 0.8702 0.3511 0.8733; 0.8853 0.3545 0.6257; 0.8672 0.3526 0.3781; 0.8852 0.3454 0.1262; 0.8165 0.0880 0.5690; 0.9357 0.0834 0.3206; 0.8245 0.0839 0.0549; 0.6192 0.8940 0.8759; 0.6314 0.8917 0.6247; 0.6189 0.8906 0.3753; 0.6324 0.8957 0.1255; 0.6908 0.6664 0.8154; 0.5667 0.6567 0.5705; 0.6840 0.6576 0.3232; 0.5702 0.6596 0.0713; 0.6182 0.3956 0.8760; 0.6345 0.3927 0.6255; 0.6170 0.3911 0.3772; 0.6326 0.3942 0.1265; 0.6868 0.1633 0.8162; 0.5671 0.1578 0.5696; 0.6875 0.1578 0.3168; 0.5679 0.1591 0.0675; 0.3729 0.8501 0.8777; 0.3826 0.8505 0.6272; 0.3672 0.8490 0.3759; 0.3873 0.8533 0.1266; 0.4386 0.5870 0.8202; 0.3180 0.5868 0.5692; 0.4352 0.5852 0.3173; 0.3180 0.5862 0.0691; 0.3702 0.3541 0.8736; 0.3857 0.3519 0.6239; 0.3654 0.3529 0.3737; 0.3858 0.3512 0.1213; 0.4348 0.0906 0.8206; 0.3155 0.0841 0.5655; 0.4348 0.0845 0.3164; 0.3070 0.0852 0.0676; 0.1266 0.8948 0.8773; 0.1322 0.8938 0.6268; 0.1172 0.8924 0.3811; 0.1447 0.8753 0.1384; 0.1858 0.6577 0.8238; 0.0686 0.6578 0.5772; 0.1839 0.6529 0.3282; 0.0722 0.6470 0.0777; 0.1187 0.3923 0.8748; 0.1329 0.3914 0.6265; 0.1154 0.3925 0.3767; 0.1340 0.3651 0.1233; 0.1865 0.1626 0.8104; 0.0635 0.1588 0.5690; 0.1814 0.1558 0.3164"}}, "notes_on_the_results": {"doubts": ["In r²SCAN and HSE06 the tetragonal cell has distorted with the cell's own period, and only 52% of the Hf and Zr that could have eight bonds keep them. That can halve its permittivity. The other methods are in a less distorted form."]}, "run_times": ["one phase's search with PET-MAD, and its r²SCAN+rVV10 relaxations in our DFT code, 3 runs (96 atoms): 348 to 605 s each on 4 vCPUs (AMD EPYC).", "one phase's search with PET-MAD, and its r²SCAN+rVV10 relaxations in our DFT code, 3 runs (96 atoms): 336 to 406 s each on 8 vCPUs (AMD EPYC).", "r²SCAN+rVV10 single points in our DFT code with a vacancy on each distinct site, and relaxations with steps from PET-MAD, 6 runs (94 to 95 atoms): 2,454 to 3,709 s each on 8 vCPUs (AMD EPYC).", "r²SCAN+rVV10 relaxations and responses to fields and strains, for 3 phases, in our DFT code (94 atoms): 242 s on one H200.", "the phases relaxed again in r²SCAN, in our DFT code, with steps from PET-MAD (94 atoms): 455 s on 8 vCPUs (AMD EPYC).", "r²SCAN relaxations and responses to fields and strains, for 3 phases, in our DFT code (94 atoms): 135 s on one H200.", "the phases relaxed again in PBEsol, in our DFT code, with steps from PET-MAD (94 atoms): 531 s on 8 vCPUs (AMD EPYC).", "PBEsol relaxations and responses to fields and strains, for 3 phases, in our DFT code (94 atoms): 126 s on one H200.", "the phases relaxed again in LDA, in our DFT code, with steps from PET-MAD (94 atoms): 615 s on 8 vCPUs (AMD EPYC).", "LDA relaxations and responses to fields and strains, for 3 phases, in our DFT code (94 atoms): 104 s on one H200.", "HSE06 relaxations and responses to fields and strains, for 3 phases, in our DFT code (94 atoms): 552 s on one H200."]}